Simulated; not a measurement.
{"formula": "YAg2F6", "space_group": "C2/m", "property": "magnetic ground state among collinear orders", "method": {"name": "r²SCAN", "program": "dft", "known_error": "On insulators without a U in our tests, it told rightly whether a magnet has a net moment or is an antiferromagnet in 124 of 135, missed measured ordered moments by 0.4 μB on average, and gave an order to 9 of 22 that really have none. Its competing phases and elements may have used any of our builds. Put on one zero, their energies agreed within 0.13 meV per atom in nine of ten, but about one magnetic run in fifty ended in another state."}, "notes": ["The moments are spins alone, and a site's is that within a sphere whose radius is about 0.4 of its atom's shortest bond.", "A label such as F1 counts that element's sites, in the structure's order."], "caution": "Some of these results are doubtful; see the notes after them.", "structure": {"cell": {"a": 12.171, "b": 3.944, "c": 7.149, "beta": 124.89}, "sites": [["Ag", "4i", 0.1753, 0, 0.6305], ["Y", "2a", 0, 0, 0], ["F", "4i", 0.0237, 0, 0.7069], ["F", "4i", 0.2035, 0, 0.3305], ["F", "4i", 0.3864, 0, 0.9633]], "relaxed_in": "r²SCAN", "starting_structure": "a calculated one from the Alexandria database"}, "values": {"magnetic_order": "ferromagnetic", "kind_of_order_is_decided_in_this_method": false, "net_moment_μB_per_formula_unit": 1.0, "magnetisation_T": 0.083, "site_moments_μB": {"Ag": 0.32, "F1": 0.11, "F3": 0.04}, "list_of_orders": [{"order": "parallel spins", "energy_meV_per_magnetic_atom": 0}, {"order": "spins opposed in none of the Ag–Ag pairs at 3.55 Å, none at 3.81 Å, all at 4.91 Å and all at 6.53 Å", "energy_meV_per_magnetic_atom": 0.1}, {"order": "spins opposed in none of the Ag–Ag pairs at 3.55 Å, 1/4 at 3.81 Å, 1/4 at 4.91 Å and none at 6.53 Å", "energy_meV_per_magnetic_atom": 0.5}, {"order": "spins opposed in none of the Ag–Ag pairs at 3.55 Å, half at 3.81 Å, half at 4.91 Å and none at 6.53 Å", "energy_meV_per_magnetic_atom": 1.0}, {"order": "spins opposed in all of the Ag–Ag pairs at 3.55 Å, none at 3.81 Å, all at 4.91 Å and none at 6.53 Å", "energy_meV_per_magnetic_atom": 82}]}, "ground_state": {"method": "r²SCAN", "program": "dft", "energy_above_hull_meV_per_atom": 95}, "notes_on_the_results": {"notes": ["By their coarse meshes of k-points, the list's energies can be several meV off.", "In a separate calculation of its elastic constants at 0 K, a strain lowered the structure's energy, so it came out mechanically unstable. These values are for it undistorted.", "The magnetic order is undecided, since the lowest states are too close to rank with confidence. One of them has opposed spins and no net moment, and the values are for another.", "This is the lowest state found from 16 collinear starts. The list's distances and energies, per Ag, are from rougher runs with fewer k-points, on the structure relaxed from parallel spins. With the full k-points, and relaxed only where that promised a gain, the best other state lies 0.1 meV per Ag higher. The gap depends on the order: in r²SCAN and on the same k-points, another state, with opposed spins and no net moment, has a gap that is 0.09 eV wider. The list leaves out further states, from +1.0 up. In the list, the state at +82 is a metal.", "Without a U, the gap in r²SCAN of a compound with moments on an open d shell can be several times too narrow."]}}